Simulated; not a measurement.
{"material": "amorphous Y₀.₈Zr₀.₂O₁.₆ on GaSb", "family": "amorphous insulators on silicon, germanium and other cubic channels", "design": {"channel": "GaSb", "host": "Y", "guest": "Zr", "share": 0.2, "nitrogen": 0}, "what": "one cell of amorphous Y₀.₈Zr₀.₂O₁.₆", "formula": "Y32Zr8O64", "method": "Quenched from the melt with the learned potential PET-MAD, which also gave the vibrations, and relaxed with its cell in r²SCAN (our DFT code). The gap with vibrations is from one snapshot, so its difference from the gap at rest is noisy. A gap is at Γ. It passes over one filled level for every 20 anions, and up to as many empty ones that are spread over fewer than ten atoms. The optical permittivity is from r²SCAN in VASP.", "check_against_measurements": {"summary": "This method failed its check, against internal photoemission from one group on 12 channels and photoemission from seven groups on silicon. Between channels, a change in the insulator's conduction edge over the channel's valence edge was 0.68 eV off (root mean square), where 0.5 was allowed and predicting no change gives 0.70. A change of insulator was 0.69 eV off for electrons, against 0.64, and 0.87 for holes, against 0.92. Without silica, both were about twice as far off as predicting no change. Against internal photoemission, the conduction edges of insulators other than silica lay 0.5 eV too low on silicon, on average, and 0.5 eV too high on germanium. Barriers for holes were 0.7 eV too high on average, and Al₂O₃'s and HfO₂'s on silicon 0.9 to 2.3 eV too high. Nine of the alloy channels weren't compared, SiGe among them. The channel's gap, which the barrier for electrons subtracts, is unchecked, as are the density, the permittivity and the bonds.", "properties": {}}, "caveats": ["By our own rule, a cell is partly crystallised if its cations' strongest Bragg peak is over half a perfect crystal's. Glassy ones have 0.15 to 0.4 of it, and some lie between.", "The hybrid's gaps of these glasses can miss those of real films by about 2 eV either way. Silica's is 9.9 eV against a measured 8.9 (Afanas'ev and Stesmans, 2000)."], "quench_ps": 13.8, "partly_crystallised": false, "density_g_cm3": 5.106, "optical_permittivity_zz": 3.925, "gap_ev": {"r2scan": 4.19, "hse06": 5.203, "dielectric_dependent_pbe0": 5.987, "dielectric_dependent_pbe0_with_vibrations": 5.621}, "cations": {"Y": {"anions_around": 6.438, "median_bond_angstrom": 2.291}, "Zr": {"anions_around": 6.0, "median_bond_angstrom": 2.109}}, "largest_force_left_ev_angstrom": 0.038, "structure_from_learned_potential": {"lattice_angstrom": [[11.418, 0.0, 0.0], [0.0, 11.418, 0.0], [0.0, 0.0, 11.418]], "sites_fractional": [["O", 0.0081, 0.0026, 0.9846], ["Y", 0.7026, 0.3817, 0.1447], ["Y", 0.5789, 0.9356, 0.4123], ["O", 0.4677, 0.7409, 0.9196], ["Y", 0.4627, 0.4316, 0.3601], ["O", 0.9318, 0.1938, 0.6923], ["O", 0.4889, 0.5546, 0.5254], ["Y", 0.1302, 0.3417, 0.9995], ["O", 0.6828, 0.0645, 0.7532], ["O", 0.803, 0.5831, 0.9214], ["Y", 0.6218, 0.4338, 0.632], ["O", 0.5185, 0.013, 0.9381], ["O", 0.2103, 0.7068, 0.7306], ["O", 0.2064, 0.2003, 0.8665], ["Zr", 0.0077, 0.3511, 0.2789], ["Y", 0.4773, 0.8706, 0.068], ["O", 0.2726, 0.2504, 0.1004], ["O", 0.3916, 0.0277, 0.433], ["Y", 0.8137, 0.6491, 0.7334], ["O", 0.2279, 0.8526, 0.5258], ["O", 0.6208, 0.5802, 0.761], ["Y", 0.0935, 0.8777, 0.1121], ["O", 0.6754, 0.745, 0.3716], ["Zr", 0.2852, 0.0115, 0.6048], ["O", 0.6638, 0.8711, 0.587], ["O", 0.4591, 0.7635, 0.6602], ["O", 0.2702, 0.9034, 0.9893], ["O", 0.3586, 0.2829, 0.4087], ["O", 0.0136, 0.6908, 0.5698], ["O", 0.4012, 0.5227, 0.1967], ["Y", 0.2314, 0.6043, 0.2159], ["Y", 0.8557, 0.3871, 0.886], ["Y", 0.5974, 0.1085, 0.1178], ["O", 0.8966, 0.6614, 0.2734], ["O", 0.764, 0.9801, 0.0499], ["O", 0.3721, 0.764, 0.1907], ["O", 0.2648, 0.193, 0.5989], ["Y", 0.5613, 0.9022, 0.7672], ["O", 0.434, 0.0301, 0.6809], ["Y", 0.333, 0.0937, 0.9751], ["Zr", 0.6234, 0.6327, 0.9301], ["O", 0.9838, 0.9346, 0.5149], ["O", 0.6511, 0.0944, 0.4844], ["O", 0.2702, 0.5107, 0.4129], ["O", 0.9738, 0.2414, 0.9352], ["Y", 0.086, 0.557, 0.7412], ["Y", 0.303, 0.162, 0.2651], ["O", 0.2868, 0.4413, 0.9195], ["Zr", 0.5879, 0.7097, 0.5477], ["Y", 0.785, 0.5576, 0.3859], ["Y", 0.4218, 0.3864, 0.0537], ["O", 0.7786, 0.3895, 0.5219], ["Y", 0.0192, 0.0706, 0.3582], ["Y", 0.2763, 0.7315, 0.9119], ["O", 0.4536, 0.2422, 0.9201], ["Y", 0.9619, 0.5936, 0.0595], ["O", 0.841, 0.3898, 0.3041], ["O", 0.5886, 0.4802, 0.0123], ["Y", 0.8759, 0.1379, 0.068], ["Zr", 0.9221, 0.3326, 0.587], ["O", 0.893, 0.1785, 0.4665], ["O", 0.93, 0.9527, 0.7418], ["O", 0.4524, 0.7694, 0.4218], ["O", 0.0349, 0.4038, 0.4661], ["Y", 0.3201, 0.6734, 0.5668], ["Y", 0.5349, 0.6722, 0.2505], ["O", 0.1521, 0.758, 0.2966], ["O", 0.9951, 0.197, 0.2025], ["Y", 0.8621, 0.8794, 0.9108], ["O", 0.6327, 0.5077, 0.2856], ["O", 0.4981, 0.2906, 0.6973], ["Y", 0.8169, 0.0413, 0.6099], ["Y", 0.78, 0.8366, 0.1889], ["Zr", 0.6119, 0.2047, 0.8321], ["Y", 0.4766, 0.1839, 0.5375], ["Y", 0.3016, 0.8738, 0.3363], ["Y", 0.9954, 0.7749, 0.3939], ["O", 0.6312, 0.7311, 0.0967], ["O", 0.2136, 0.4356, 0.6526], ["O", 0.9222, 0.7822, 0.0616], ["O", 0.8771, 0.4143, 0.0789], ["Y", 0.73, 0.2441, 0.3908], ["O", 0.917, 0.4695, 0.7071], ["O", 0.7059, 0.2325, 0.9842], ["Y", 0.0459, 0.103, 0.8185], ["O", 0.6054, 0.9385, 0.2267], ["O", 0.7085, 0.7885, 0.836], ["O", 0.1795, 0.0055, 0.263], ["O", 0.1511, 0.6872, 0.0543], ["Y", 0.3216, 0.3184, 0.7731], ["O", 0.5759, 0.3263, 0.4692], ["O", 0.1688, 0.9712, 0.7285], ["O", 0.5218, 0.2867, 0.1937], ["O", 0.7172, 0.3264, 0.7638], ["Zr", 0.2133, 0.3575, 0.4874], ["O", 0.0999, 0.4609, 0.1741], ["O", 0.0388, 0.4891, 0.9112], ["Zr", 0.0558, 0.8379, 0.6659], ["O", 0.1393, 0.24, 0.3649], ["O", 0.4081, 0.0454, 0.1509], ["O", 0.9784, 0.7354, 0.7974], ["O", 0.9408, 0.9225, 0.2645], ["O", 0.7339, 0.6103, 0.5636], ["O", 0.7438, 0.1872, 0.2108]]}, "structure_after_r2scan": {"lattice_angstrom": [[11.533, 0.249, 0.083], [0.249, 11.261, -0.056], [0.083, -0.056, 11.523]], "sites_fractional": [["O", 0.0123, 0.0001, 0.9824], ["Y", 0.7003, 0.3799, 0.1461], ["Y", 0.6093, 0.9102, 0.423], ["O", 0.4626, 0.734, 0.9307], ["Y", 0.4588, 0.4178, 0.3487], ["O", 0.9406, 0.2055, 0.6962], ["O", 0.4491, 0.5468, 0.5561], ["Y", 0.1344, 0.3465, 0.9922], ["O", 0.6936, 0.0713, 0.7551], ["O", 0.7898, 0.5812, 0.8969], ["Y", 0.6128, 0.4295, 0.6247], ["O", 0.5278, 0.0135, 0.9464], ["O", 0.195, 0.7102, 0.7387], ["O", 0.2125, 0.2106, 0.8585], ["Zr", 0.0062, 0.3588, 0.2815], ["Y", 0.4647, 0.8711, 0.0716], ["O", 0.2769, 0.257, 0.0881], ["O", 0.4031, 0.9987, 0.4712], ["Y", 0.7868, 0.6602, 0.7195], ["O", 0.2326, 0.83, 0.5257], ["O", 0.5955, 0.6058, 0.7511], ["Y", 0.0998, 0.8785, 0.1122], ["O", 0.7214, 0.7523, 0.3403], ["Zr", 0.3276, 0.9436, 0.6314], ["O", 0.6518, 0.8388, 0.6056], ["O", 0.4255, 0.8057, 0.6888], ["O", 0.2756, 0.9043, 0.987], ["O", 0.3573, 0.2671, 0.3955], ["O", 0.053, 0.6832, 0.5519], ["O", 0.4045, 0.5275, 0.1968], ["Y", 0.2301, 0.6008, 0.2156], ["Y", 0.8551, 0.3918, 0.8826], ["Y", 0.5986, 0.1066, 0.1168], ["O", 0.9364, 0.6123, 0.2798], ["O", 0.7678, 0.9891, 0.0447], ["O", 0.3785, 0.7675, 0.2044], ["O", 0.2783, 0.2337, 0.6034], ["Y", 0.5749, 0.9209, 0.7787], ["O", 0.4344, 0.0528, 0.7118], ["Y", 0.344, 0.1007, 0.9604], ["Zr", 0.6222, 0.6384, 0.9347], ["O", 0.9775, 0.9263, 0.5125], ["O", 0.6678, 0.0786, 0.4915], ["O", 0.2632, 0.5008, 0.4009], ["O", 0.9801, 0.2446, 0.939], ["Y", 0.0667, 0.5673, 0.7462], ["Y", 0.2929, 0.1657, 0.2483], ["O", 0.2867, 0.4609, 0.9174], ["Zr", 0.5414, 0.6955, 0.5914], ["Y", 0.7838, 0.5552, 0.3863], ["Y", 0.4226, 0.3962, 0.0475], ["O", 0.7719, 0.3856, 0.5183], ["Y", 0.0219, 0.0685, 0.355], ["Y", 0.2792, 0.7215, 0.9087], ["O", 0.4578, 0.2516, 0.9169], ["Y", 0.9658, 0.5887, 0.0737], ["O", 0.8367, 0.3802, 0.3029], ["O", 0.5884, 0.4855, 0.0144], ["Y", 0.8803, 0.1424, 0.0673], ["Zr", 0.9193, 0.3387, 0.5841], ["O", 0.8973, 0.1767, 0.4707], ["O", 0.942, 0.964, 0.7444], ["O", 0.4821, 0.7584, 0.4277], ["O", 0.0297, 0.4041, 0.4656], ["Y", 0.2594, 0.6297, 0.5545], ["Y", 0.5448, 0.6747, 0.2524], ["O", 0.1574, 0.7586, 0.3011], ["O", 0.9935, 0.1992, 0.206], ["Y", 0.8698, 0.88, 0.9052], ["O", 0.6292, 0.5052, 0.2955], ["O", 0.5015, 0.2933, 0.6982], ["Y", 0.8335, 0.0544, 0.6144], ["Y", 0.7771, 0.8486, 0.1771], ["Zr", 0.6166, 0.2165, 0.8318], ["Y", 0.4645, 0.1751, 0.5447], ["Y", 0.3066, 0.8701, 0.3508], ["Y", 0.993, 0.7633, 0.3844], ["O", 0.6328, 0.7348, 0.0938], ["O", 0.2045, 0.4612, 0.6421], ["O", 0.9221, 0.7777, 0.0576], ["O", 0.8644, 0.4275, 0.0749], ["Y", 0.7298, 0.2347, 0.3933], ["O", 0.9073, 0.4804, 0.6971], ["O", 0.7104, 0.2398, 0.9821], ["Y", 0.0565, 0.1053, 0.8185], ["O", 0.6024, 0.9433, 0.2318], ["O", 0.7083, 0.7971, 0.8496], ["O", 0.1876, 0.0023, 0.2662], ["O", 0.1561, 0.6895, 0.0568], ["Y", 0.3235, 0.3339, 0.7647], ["O", 0.5682, 0.3158, 0.4687], ["O", 0.1739, 0.9708, 0.7139], ["O", 0.5189, 0.2942, 0.1892], ["O", 0.7144, 0.3396, 0.7628], ["Zr", 0.2119, 0.3458, 0.4852], ["O", 0.104, 0.4528, 0.1663], ["O", 0.0302, 0.4923, 0.9118], ["Zr", 0.0608, 0.8412, 0.6546], ["O", 0.1357, 0.2373, 0.3632], ["O", 0.4076, 0.053, 0.1414], ["O", 0.9557, 0.7383, 0.765], ["O", 0.9479, 0.9195, 0.2578], ["O", 0.6984, 0.605, 0.5529], ["O", 0.7417, 0.1863, 0.2099]]}, "run_times": ["r²SCAN and HSE06 on the channel's crystal in our DFT code (8 atoms): 64 s on 16 vCPUs (AMD EPYC).", "melt, quench and vibrations of the glass with PET-MAD, 6 runs (104 atoms): 812 to 2,100 s each on 4 vCPUs (AMD EPYC, Intel Xeon).", "r²SCAN relaxation of the glass in our DFT code, 6 runs (104 atoms): 89 to 534 s each on 16 vCPUs (AMD EPYC).", "levels of the glass in our DFT code, once with HSE06 and twice with dielectric-dependent PBE0, 6 runs (104 atoms): 220 to 393 s each on 16 vCPUs (AMD EPYC).", "melt and quench of the insulator on the channel with PET-MAD, 10 runs (243 atoms): 557 to 1,540 s each on 16 vCPUs (AMD EPYC, Intel Xeon).", "r²SCAN relaxation of the stack in our DFT code, 10 runs (243 atoms): 307 to 1,612 s each on 16 vCPUs (AMD EPYC, Intel Xeon)."]}